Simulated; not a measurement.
{"material": "amorphous Si₅₄Mg₂₉La₁₁K₆ oxide", "nominal_atomic_percent": {"K": 2.34, "La": 4.29, "Mg": 11.31, "O": 61.01, "Si": 21.05}, "how_its_cells_were_made": "The learned potential PET-MAD-S 1.6 cooled 6 melts of about 99 atoms (starting temperature 3400 to 4100 K) at 76 to 90 K/ps, with its pressure corrected to DFT's, to 45% of their starting temperature, and then to 300 K in a few ps. VASP, in r²SCAN+rVV10 without spin, then relaxed each glass's atoms and volume at 0 K. Springs kept the hot anions from pairing. So fast a quench leaves more disorder than a real glass has, and the composition may really crystallise or unmix.", "cells": 6, "density": {"method": "The volume that VASP's r²SCAN+rVV10 gave after the learned potential's quench.", "known_error": "It was 4% from the measured density (root mean square) in 45 oxide glasses and dense films.", "g_per_cm3": 3.11}, "thermal_conductivity": {"method": "Calculated by the harmonic theory of Allen and Feldman, in r²SCAN+rVV10 without spin, by our plane-wave PAW DFT code. That relaxed each cell's atoms again at its volume, to 0.003 eV/Å, and found its force constants by perturbation theory, at 500 eV and Γ. They were interpolated to 4×4×4 wavevectors, with the long-ranged forces of the Born charges. A mode's diffusivity sums its couplings to the others by the heat flux, and we gave that sum's delta function a Gaussian's standard deviation of 1.3 to 1.4 meV, which is four spacings of the lower half of the modes. The modes have Bose–Einstein statistics, and the structure is frozen at every temperature. Anharmonicity, the long free paths of sound waves, any electrons' heat and a film's interfaces are left out.", "known_error": "It usually reads low, and it failed its check on films. For about 55 bulk oxide glasses at room temperature, it gave a median 0.8 of the measured value, and 0.65 to 1.1 for eight in ten. About a quarter of those were measured as diffusivities, which we multiplied by our own heat capacities. For 19 oxide and nitride films the median was 0.8 too, but that range was 0.5 to 1.6, and it predicted the changes between one laboratory's films no better than assuming none. In–Zn and In–Ga–Zn oxides read 0.45 to 0.75, and no oxide of Hf or Zr could be checked. Other temperatures are nearly unchecked, and the cold values can be much lower still, as Si₃N₄'s was at 100 K.", "numerical_tests": "In tests on three to fourteen oxide cells each, other k-points, a higher cutoff or HSE06 moved the value at 300 K by under 2%. Twice the atoms moved Al₂O₃'s by 2%, and SiO₂'s by −1 ± 8%. VASP's force constants, with our own sum, agreed within 3% in two cells.", "at_300_k_w_per_m_k": 0.79, "its_standard_error_over_the_cells": 0.01, "by_cell_at_300_k_w_per_m_k": {"1": 0.764, "2": 0.742, "3": 0.833, "4": 0.806, "5": 0.814, "6": 0.782}, "thermal_diffusivity_at_300_k_mm2_per_s": 0.391, "by_temperature_w_per_m_k": {"100 K": 0.401, "150 K": 0.555, "200 K": 0.661, "250 K": 0.736, "300 K": 0.79, "400 K": 0.863, "500 K": 0.907, "600 K": 0.936}}, "minimum_thermal_conductivity": {"method": "Cahill and Pohl's formula, for comparison, with the speeds of sound from Voigt's averages of VASP's r²SCAN+rVV10 elastic constants. For those a learned potential proposed how the ions follow a strain.", "known_error": "For about 75 oxides and nitrides, the value at 300 K was a median 1.0 times the measured one, and 0.7 to 1.6 for eight in ten. Such cells' Young's moduli average about a fifth under the measured ones, so the speeds are probably a tenth low.", "longitudinal_and_transverse_speeds_km_per_s": [5.54, 3.08], "at_300_k_w_per_m_k": 1.0, "at_high_temperature_w_per_m_k": 1.1}, "thermodynamics": {"method": "Our harmonic sums over the same r²SCAN+rVV10 modes of our DFT code, at constant volume.", "known_error": "They weren't checked against measurements. They leave out anharmonicity, expansion, the glass transition and the configurational entropy.", "heat_capacity_j_per_g_k": {"100 K": 0.254, "150 K": 0.388, "200 K": 0.496, "250 K": 0.581, "300 K": 0.65, "400 K": 0.749, "500 K": 0.814, "600 K": 0.856}, "vibrational_entropy_at_300_k_j_per_k_and_mole_of_atoms": 16.7, "zero_point_energy_mev_per_atom": 88.7}, "vibrations": {"method": "Our sums over the same harmonic r²SCAN+rVV10 modes and Allen–Feldman diffusivities of our DFT code, with the cells pooled. A participation ratio is 1 where all atoms share a mode's energy equally.", "known_error": "They weren't checked against measurements. In four cells of various glasses, VASP's wavenumbers agreed within about 5 cm⁻¹ (root mean square). So small a cell describes the lowest band poorly, and overstates a localised mode's participation ratio.", "columns": ["per cent of the modes", "their mean diffusivity in mm²/s", "per cent of the conductivity at 300 K", "their mean participation ratio at Γ", "per cent of the infrared intensity at Γ, by the Born charges of every cell"], "by_wavenumber_per_cm": {"0 to 100": [7.4, 0.661, 18.7, 0.21, 0.7], "100 to 200": [14.9, 0.503, 27.8, 0.39, 3.3], "200 to 300": [14.2, 0.419, 20.5, 0.43, 4.9], "300 to 400": [13.1, 0.346, 13.9, 0.42, 6.4], "400 to 500": [12.5, 0.291, 9.7, 0.45, 12.2], "500 to 600": [9.0, 0.252, 5.1, 0.35, 7.9], "600 to 700": [4.3, 0.123, 1.0, 0.24, 3.1], "700 to 800": [3.9, 0.126, 0.7, 0.2, 3.8], "800 to 900": [3.0, 0.054, 0.2, 0.08, 8.0], "900 to 1000": [7.5, 0.137, 0.9, 0.16, 25.5], "1000 to 1100": [7.5, 0.233, 1.1, 0.19, 18.5], "1100 to 1200": [2.5, 0.227, 0.3, 0.1, 5.6], "1200 to 1300": [0.1, 0.059, 0.0, 0.02, 0.1]}}, "dielectric_response": {"method": "Perturbation theory in r²SCAN+rVV10 by our DFT code, on a shifted 2×2×2 mesh, with the ions' part from the harmonic modes at Γ. One soft mode can dominate that part in a cell, so these are medians over every cell.", "known_error": "These weren't themselves checked against measurements. In 356 oxide cells both constants were a median 2% above those of a method in VASP, whose static constant erred by about 25% against measured oxides. That one was 1.6 to 1.8 times too high for five of nine films with much La or Zr, and only 0.4 to 0.6 of the four highest measured constants, those of Nb₂O₅, SrTa₂O₆, LaLuO₃ and a bismuth borate.", "electronic_dielectric_constant": 2.58, "static_dielectric_constant": 7.57, "mean_born_charges_e": {"K": 1.2, "La": 3.86, "Mg": 2.02, "O": -1.75, "Si": 3.08}}, "run_times": ["r²SCAN+rVV10 relaxation, perturbation theory with a field and Allen–Feldman sums in our DFT code, 6 runs (98 to 102 atoms): 424 to 496 s each on 16 vCPUs (AMD EPYC, Intel Xeon)."]}